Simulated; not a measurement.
{"material": "amorphous Ti₆₃W₂₃B₁₄", "nominal_atomic_percent": {"B": 14.0, "Ti": 63.0, "W": 23.0}, "how_its_cells_were_made": "The learned potential PET-MAD-S 1.6 cooled 6 melts of about 100 atoms (starting temperature 4000 to 4400 K) at 110 to 120 K/ps, with its pressure corrected to DFT's, to 45% of their starting temperature, and then to 300 K in a few ps. VASP, in r²SCAN at one k-point, without spin, then relaxed each glass's atoms and volume at 0 K. So fast a quench leaves more disorder than a real glass has, and the composition may really crystallise or unmix.", "cell": "Number 1 of 6. One cell's values scatter about the glass's.", "atoms_in_the_cell": {"B": 14, "Ti": 63, "W": 23}, "structure": {"method": "A learned potential's quench, relaxed in r²SCAN by VASP.", "cubic_cell_side_angstrom": 11.514, "positions_angstrom": {"B": [[1.38, 9.78, 5.76], [5.41, 1.24, 5.27], [9.15, 6.74, 10.35], [4.94, 7.11, 4.4], [4.38, 2.9, 2.52], [4.17, 9.05, 7.8], [2.71, 4.69, 8.51], [6.22, 5.47, 0.83], [5.95, 2.9, 5.96], [0.1, 2.38, 7.25], [1.66, 3.98, 4.99], [8.97, 0.25, 1.26], [1.73, 7.81, 9.5], [0.14, 3.89, 4.03]], "Ti": [[4.68, 5.07, 2.95], [11.14, 7.45, 2.2], [5.77, 8.1, 6.35], [11.16, 7.36, 8.76], [7.54, 7.32, 4.46], [8.73, 2.65, 1.68], [3.54, 8.97, 10.25], [8.01, 1.64, 10.71], [8.93, 0.41, 3.58], [7.58, 1.28, 6.14], [8.79, 6.51, 1.28], [5.35, 5.08, 10.1], [5.7, 9.42, 1.02], [1.33, 0.25, 7.24], [3.12, 10.1, 1.3], [9.64, 11.21, 8.71], [11.15, 10.29, 1.63], [7.55, 4.81, 2.87], [3.67, 1.63, 0.61], [1.17, 3.3, 0.15], [7.91, 4.55, 10.96], [3.81, 4.16, 0.54], [8.13, 10.35, 10.97], [7.03, 6.32, 7.94], [11.13, 4.47, 6.27], [8.23, 9.37, 2.07], [11.12, 5.89, 11.14], [2.35, 5.8, 10.32], [1.69, 0.33, 11.32], [1.62, 6.29, 7.4], [6.17, 2.98, 1.11], [10.24, 3.31, 10.83], [5.19, 10.68, 6.56], [8.13, 9.86, 6.49], [5.42, 11.4, 10.84], [4.72, 1.62, 7.45], [6.75, 10.89, 4.25], [10.52, 0.56, 11.24], [3.38, 5.59, 5.45], [9.55, 2.88, 4.38], [2.18, 3.08, 7.04], [6.98, 7.33, 10.87], [2.1, 3.41, 2.74], [9.49, 2.55, 8.17], [9.91, 5.76, 4.19], [4.8, 9.37, 3.78], [11.17, 1.82, 2.33], [4.64, 4.24, 7.51], [6.08, 9.17, 8.99], [7.02, 0.28, 8.59], [4.19, 6.88, 8.31], [3.45, 11.28, 8.94], [0.85, 1.92, 4.97], [1.56, 9.22, 3.45], [3.33, 7.53, 2.72], [9.38, 5.24, 8.65], [4.57, 0.7, 3.04], [0.41, 9.96, 9.84], [9.82, 8.95, 4.26], [3.01, 11.39, 5.19], [1.8, 0.52, 2.62], [1.21, 5.96, 3.96], [3.88, 2.9, 4.85]], "W": [[10.83, 9.62, 7.03], [0.41, 4.19, 8.87], [3.17, 8.28, 5.63], [0.21, 7.74, 5.59], [9.98, 8.46, 11.4], [5.93, 5.19, 5.36], [10.85, 4.55, 1.98], [6.6, 2.52, 3.79], [6.97, 3.28, 8.1], [1.32, 8.14, 0.22], [5.51, 2.37, 10.04], [4.38, 6.88, 0.36], [11.47, 10.97, 4.58], [10.22, 0.83, 6.35], [8.73, 8.53, 8.8], [1.82, 5.82, 1.37], [1.93, 9.1, 7.77], [2.95, 2.72, 9.6], [6.08, 7.24, 2.31], [0.55, 1.54, 9.31], [6.86, 0.34, 1.67], [8.22, 4.31, 6.0], [9.3, 7.11, 6.51]]}}, "density": {"method": "The volume that VASP's r²SCAN gave after the learned potential's quench.", "known_error": "Against 31 measured amorphous metals it was 3% high on average, and its root-mean-square error in a change was 9%.", "g_per_cm3": 8.05}, "resistivity": {"method": "Calculated by the Kubo–Greenwood formula, in r²SCAN without spin, by our plane-wave PAW DFT code, at 500 eV on a shifted 3×3×3 mesh. The formula's delta function is broadened to a half-width of 0.1 eV at 1/e of its height. The conductivity is averaged over the axes. The structure is VASP's relaxed one, with no thermal motion, so the temperature enters only by the Fermi function. Spin–orbit coupling, localisation beyond the cell, and a real sample's impurities, voids and surfaces are left out.", "known_error": "It narrowly missed our bar on 93 measured amorphous metals with under 40% of Mn, Fe and Co. It was about 10% low on average, and the root-mean-square error of the logarithm was 26% (32% among films), against 53% for one constant. By a split made afterwards, the 71 that are based on transition metals give 21% against 28%, with 83% of clearly different pairs in the right order, where our bar is 85%. All ten that measure over 300 µΩ cm came out at 0.4 to 0.7 of that. Only one of the 93 held nitrogen, and none was a boride or phosphide of an early transition metal.", "cautions": ["Some of these results are doubtful; see the notes after them."], "at_300_k_microohm_cm": 183.0, "at_other_broadenings_microohm_cm": {"0.05 eV": 190.0, "0.2 eV": 175.0, "0.4 eV": 165.0}, "notes_on_the_results": {"cautions": ["In this cell, Bragg reflections are stronger than in most of our glasses, and such partial order can lower the resistivity.", "In this cell, the program found no broadening at which the conductivity is level at 300 K.", "Among the checked alloys that were calculated at 100 to 200 µΩ cm, one constant did as well as this method (22%), so a small difference from another such alloy may not be real."]}}, "density_of_states": {"method": "Our sums over the same levels, in r²SCAN without spin, by our plane-wave PAW DFT code, each broadened by exp(−x²/s²) with s = 0.15 eV, and counting both spins.", "known_error": "It wasn't checked against measurements. A measured Sommerfeld coefficient is larger than the bare one, by the electrons' coupling to vibrations and spins.", "at_the_fermi_level_per_ev_and_atom": 0.9}, "run_times": ["r²SCAN ground state and Kubo–Greenwood sums in our DFT code (100 atoms): 251 s on 16 vCPUs (AMD EPYC)."]}